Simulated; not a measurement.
{"formula": "FeNi12Sn3", "space_group": "P4/mmm", "property": "orbital make-up of the electronic states", "method": {"name": "r²SCAN, with Löwdin's projections of the states", "program": "our DFT code", "known_error": "In our tests on 61 crystals, our DFT code and VASP agreed within 0.05 eV on a centre and 1 point on a share nine times in ten, but another choice of orbitals often changes a share by 10 to 60% of itself, and typically moves a centre by 0.1 eV, or by 0.3 for an early metal's d and 0.7 for a metal's p."}, "notes": ["Our DFT code projects the states on free atoms' orbitals, made orthogonal by Löwdin's method, and our own script averages over energy, so counts and shares are approximate.", "A shell's centre is the mean energy of the middle 80% of its filled states, over all its element's atoms, and its marks are the means around their 10% and 90% points. Its count includes its share of the bonds, so a formally empty shell has one too.", "Energies are from the Fermi level, and states are counted down to −12 eV, or −17 for Sn 5s and Sn 5p. A shell may have gaps between its marks, so its centre is a mean and needn't be a level. Weight in a distant band can pull a mark far out, and the centre too.", "Densities of states are of both spins, and are converged to about 5%, except beside narrow peaks and in dips. Those at the Fermi level are averaged over about 0.1 eV, so beside a steep edge they take in its tail.", "The rest of the states lies in shells that aren't named, such as most elements' outer s, or in no orbital, as between the atoms. Most metals' empty p shells aren't projected on, so their neighbours' counts and shares take in part of that weight.", "These states are calculated without spin–orbit coupling, which would split Sn 5p.", "The remaining notes are on the crystal's structure and ground state.", "r²SCAN puts the magnetic metals Cr, Fe and Co too low in energy beside many of their compounds, so one that has been made can seem unstable, most of all where that element is among its competing phases.", "r²SCAN can give a metal moments that are too large, or that the real one lacks, and can choose the wrong order."], "caution": "The crystal's structure or ground state is in some doubt; see the notes after the results.", "structure": {"cell": {"a": 3.659, "c": 14.51}, "sites": [["Fe", "1a", 0, 0, 0], ["Ni", "1c", 0.5, 0.5, 0], ["Ni", "1d", 0.5, 0.5, 0.5], ["Ni", "2h", 0.5, 0.5, 0.2442], ["Ni", "4i", 0, 0.5, 0.1133], ["Ni", "4i", 0, 0.5, 0.3717], ["Sn", "1b", 0, 0, 0.5], ["Sn", "2g", 0, 0, 0.2435]], "relaxed_in": "r²SCAN", "starting_structure": "a calculated one from the Alexandria database"}, "values": {"filled_shells": {"Fe 3d": {"electrons_per_atom": 6.5, "centre_eV": -3.71, "lower_mark_eV": -5.3, "upper_mark_eV": -1.3}, "Ni 3d": {"electrons_per_atom": 8.9, "centre_eV": -1.94, "lower_mark_eV": -3.7, "upper_mark_eV": -0.7}, "Sn 5s": {"electrons_per_atom": 1.5, "centre_eV": -8.58, "lower_mark_eV": -10.7, "upper_mark_eV": -3.0}, "Sn 5p": {"electrons_per_atom": 3.0, "centre_eV": -4.58, "lower_mark_eV": -7.3, "upper_mark_eV": -2.0}}, "states_at_the_fermi_level_per_eV_per_atom": 0.45, "mean_states_per_eV_per_atom_in_ranges_from_the_fermi_level": {"−1.5 to 0 eV": 1.98, "−0.3 to 0 eV": 0.78, "0 to 0.3 eV": 0.36, "0 to 1.5 eV": 0.55}, "shares_at_the_fermi_level_percent": {"Ni 3d": 86, "Sn 5p": 5, "Fe 3d": 2, "Sn 5s": 1, "the rest": 6}, "states_at_the_fermi_level_per_eV_per_atom_of_its_element": {"Fe 3d": 0.11, "Ni 3d": 0.52, "Sn 5s": 0.032, "Sn 5p": 0.13}}, "ground_state": {"method": "r²SCAN", "program": "our DFT code", "energy_above_hull_meV_per_atom": 17, "magnetic_order": "ferromagnetic", "kind_of_order_is_decided_in_this_method": false}, "notes_on_the_results": {"notes": ["Within 1.5 eV of the Fermi level the density of states, per eV and atom and averaged over about 0.1 eV, is highest (3.53) at −1.20 eV. It stays above half of that from −1.83 to −0.68 eV, which reaches beyond those 1.5 eV. Within 1.5 eV of the Fermi level it is lowest (0.34) at +0.10 eV.", "The remaining notes are on the crystal's structure and ground state.", "The magnetic order is undecided, since the lowest states are too close to rank with confidence."]}, "run_times": {"this_property": ["Our DFT code, r²SCAN single point with density of states (16 atoms, 300 k-points, 1,620-point k-mesh for the density of states, spin-polarised): 1.9 min on 16 vCPUs (Intel Xeon)."]}}